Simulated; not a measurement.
{"formula": "Ba2CaWN4", "space_group": "Fddd", "property": "barrier to an ion's migration", "of": {"ion": "Ca", "charge": 2, "mechanism": "interstitial", "path": "the easiest"}, "method": {"name": "HSE06 in a supercell, on paths from nudged elastic bands in the learned potential PET-MAD", "program": "The DFT code, with UPET 0.3.1 and ASE 3.30 for the paths", "known_error": "In our tests on 21 barriers of charged defects in insulators, nearly all of them vacancies, HSE06 missed the measured one by 0.16 eV on average and was too low in 17, where r²SCAN missed by 0.13 eV."}, "notes": ["The barrier is the least energy, above the lowest form of one isolated interstitial, at which the hops that were found join into an endless path. The energy to make the interstitial, its binding to other defects, and zero-point motion are left out.", "The potential's own figures, the hops' lengths and the size corrections come from structures that the learned potential PET-MAD relaxed and DFT didn't. The potential was trained on r²SCAN, and has no notion of charge.", "Each energy has its own size correction, for the strain between the defect and its periodic copies, which the potential finds in a cell of 256 atoms.", "HSE06 samples the supercell's whole zone with one special k-point.", "The search follows a limited number of forms and hops, and can miss a lower path.", "Fixed settings of the search for hops, unless a run says otherwise: BFGS relaxes the defect's forms to 0.015 eV/Å or for 150 steps, whichever comes first. Each hop is first relaxed halfway along, in up to 5 of the roomiest ways past the atoms in between. Only hops that may bear on a barrier, and a few more, get a band, by one of those ways. Another way gets one only if its middle lies below that band's top, so a lower way can be missed. A band starts with 5 to 9 images between its ends, and has springs of 1 eV/Å² and the improved tangent. FIRE moves it to 0.3 eV/Å or for 25 steps, and then, with its top image climbing and looser limits for the others, to 0.04 eV/Å or for 80 steps. A band that passes a resting place is split there. A top image that hasn't settled is then moved on its own, by BFGS. A hop is given up if its ends relax to other places, if over 0.12 eV/Å is left on its top image, or if an atom jumps over 2.2 Å between images. In a larger cell BFGS relaxes each form and saddle to 0.01 eV/Å or for 110 steps, with a saddle kept from moving along its unstable mode, or along its band if none is found. It counts as lost there if its fastest atom's distance to one of its 4 nearest neighbours changes by over 0.3 Å. Any band still running 120 minutes into the search is stopped, and so is any relaxation at 180 minutes.", "Fixed settings of the denser bands in PET-MAD: up to 12 hops that still have no saddle, and may decide the easiest path or the barrier that was asked for, get such bands from two starts, and keep the lower. Those have 7 to 35 images between their ends, whatever number the run has set, and springs of 5 eV/Å². FIRE moves them whole for up to 250 steps, and only then do their top images climb, by BFGS. They are given up 220 minutes into the search, and in this potential the search's other two limits on time are 180 minutes longer than usual.", "Fixed settings of DFT's correction of a hop: it takes up to 10 quasi-Newton steps, which start from the potential's force constants and move no atom over 0.2 Å. They end once the next is predicted to change the energy by under 0.02 eV, or 0.06 after the last that is allowed, and that change is added. A saddle whose first forces reach 0.15 eV/Å (rms) is also tested by a step off it, if any step is left. HSE06 takes its own such steps after the semilocal functional's, from that one's geometry and force constants wherever it has settled the cell.", "The values leave out spin–orbit coupling.", "The remaining notes are on the crystal's structure and ground state.", "A real form can lie above another if it is made at high pressure or temperature. DFT can also misrank two forms, as r²SCAN puts rutile above anatase, and hcp Co above bcc.", "The gap in r²SCAN is typically 20 to 30% too narrow, by our tests."], "structure": {"origin_choice": 2, "cell": {"a": 10.842, "b": 11.998, "c": 17.967}, "sites": [["Ba", "16e", 0.3049, 0.125, 0.125], ["Ba", "16g", 0.125, 0.125, 0.5133], ["Ca", "16g", 0.125, 0.125, 0.2859], ["W", "16f", 0.125, 0.3825, 0.125], ["N", "32h", 0.0147, 0.0261, 0.3828], ["N", "32h", 0.1163, 0.2919, 0.2093]], "relaxed_in": "r²SCAN", "starting_structure": "a measured one from the Crystallography Open Database"}, "values": {"barrier_eV": 0.76, "path_crosses_the_crystal": "along ⟨110⟩, or along a like direction in a separate row", "hops_calculated_in_DFT": [{"between": "form B and form B", "atoms_move_by_Å": [2.6, 2.57], "saddle_above_the_lowest_form_eV": 0.76}, {"between": "form A and form B", "length_Å": 3.31, "saddle_above_the_lowest_form_eV": 0.76}, {"between": "form A and form B", "atoms_move_by_Å": [3.07, 2.6], "saddle_above_the_lowest_form_eV": 0.8}, {"between": "form A and form B", "atoms_move_by_Å": [3.07, 2.57], "saddle_above_the_lowest_form_eV": 1.02}], "energy_above_the_lowest_form_eV": {"form A": 0.0, "form B": 0.13}, "neighbours_of_the_ion_that_moves_farthest": {"at_the_limiting_saddle": "3 N at 2.25 to 2.42 Å, 1 more N at 2.89 Å and 1 Ba at 2.92 Å", "nearest_other_atom_there": "Ca at 2.93 Å", "nearest_N_there_had_they_not_moved": "1.66 to 3.04 Å", "nearest_N_when_it_is_on_its_lattice_site": "6 at 2.42 to 2.80 Å"}, "size_correction_in_the_barrier_eV": -0.17, "by_the_learned_potential_alone": {"barrier_eV": 0.82, "energies_along_the_limiting_hop_without_size_correction_eV": [0.07, 0.22, 0.42, 0.44, 0.76, 0.99, 0.59, 0.28, 0.07], "limiting_hop_bows_by_Å": 0.7}}, "ground_state": {"method": "r²SCAN", "program": "dft", "energy_above_hull_meV_per_atom": 12, "magnetic_order": "none"}, "notes_on_the_results": {"notes": ["The supercell has 64 atoms and repeats every 10.8 Å, with the crystal's lattice held. The interstitial is made by adding Ca²⁺, against a uniform background charge, so no polaron goes with it. The lattice is r²SCAN's, and HSE06's own could give another barrier. The potential has no notion of charge, so its own energies may be those of another charge.", "As the potential relaxes it, without DFT, the interstitial can rest in several forms. Form A is at (0.43, 0.12, 0.03), with 4 N at 2.32 to 2.57 Å, 3 Ba at 2.93 to 3.33 Å, 1 W at 2.98 Å and 2 Ca at 3.19 to 3.50 Å (1 atom of Ba has moved 1.0 Å). Form B, which is 0.15 eV higher, is at (0.07, 0.33, 0.29), with 3 N at 2.22 to 2.46 Å, 1 more N at 2.61 Å, 1 Ba at 2.85 Å and 2 Ca at 2.85 to 3.00 Å (1 atom of Ba has moved 1.3 Å). Form C, which is 0.80 eV higher, is at (0.11, 0.11, 0.63), with 4 N at 2.27 to 2.38 Å, 2 Ba at 2.77 to 2.83 Å and 2 W at 2.91 to 3.02 Å.", "For comparison, r²SCAN by the DFT code puts the limiting saddle 0.82 eV above the same form of the interstitial, with the same correction for the cell's size, where HSE06 has 0.76.", "On the interstitial as r²SCAN had relaxed it, HSE06 found forces of 0.17 eV/Å (rms), and took 1 step, which moved atoms by up to 0.04 Å. On the saddle as r²SCAN had relaxed it, HSE06 found forces of 0.17 eV/Å (rms), and took 3 steps, which moved atoms by up to 0.05 Å.", "Of 16 candidate hops, the potential has a finished band for 15. The search dropped 1 of the 16 beforehand, for lying over about 5 eV halfway or for sliding to another resting place. With no correction for the cell's size, it has the limiting hop's top at 0.99 eV. The lowest hops that this calculation left to the potential are one from form A to form B, of 1.30 Å, with its top at 0.07 eV; one from form A to form C, of 2.66 Å, at 0.84 eV; one from form B to form B, of 3.06 Å along ⟨012⟩, at 0.86 eV by a path that bows 2.6 Å.", "In the supercell the potential has 0.99 eV for the saddle that limits its own easiest path, and on the same structures, with no atom moved, a second potential, PET-OMat, has 0.96 eV.", "The remaining notes are on the crystal's structure and ground state.", "The crystal lies 12 meV per atom above another structure of this formula, one built by analogy with a form of Ba₂CaMoN₄, in space group Pbca."]}, "run_times": {"this_property": ["HSE06 single point, 20 runs: from 21 s (32 atoms, 9 k-points) to 83 s (65 atoms, 1 k-point, charged cell) on 16 vCPUs, summing to 14 min.", "r²SCAN single point, 13 runs: from 15 s (32 atoms, 9 k-points) to 28 s (65 atoms, 1 k-point, charged cell) on 4 vCPUs (AMD EPYC), summing to 4.8 min.", "The learned potential PET-MAD, relaxations and nudged elastic bands for an interstitial's hops, then single points of the smaller cell in PET-OMat (65 atoms, at least 15 paths, minima and saddles relaxed again with 257 atoms): 40 min on 16 vCPUs (Intel Xeon).", "The learned potential PET-MAD, finite-difference Hessian to precondition DFT's steps, 6 runs (65 atoms): 47 to 55 s each on 4 vCPUs, summing to 5.0 min.", "Together these used 15 vCPU-hours."]}}